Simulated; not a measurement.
{"formula": "KAuSe2", "space_group": "P4/mbm", "property": "lattice thermal conductivity", "of": {"temperature_K": 300}, "method": {"name": "the phonons' Boltzmann equation with three-phonon, four-phonon and isotope scattering, and wave-like tunnelling between branches, on forces from r²SCAN+rVV10", "program": "The DFT code, phono3py 4.13 and FourPhonon 1.3, with our own scripts for the force constants", "known_error": "In our test of r²SCAN near 300 K on 44 crystals that are bonded in three dimensions, it lay typically 13% above single crystals' measured values and 50% above polycrystals', and one in ten was off by a factor of 2."}, "notes": ["The conductivity is a mean over directions, for the perfect lattice as it is at 0 K, whether or not that survives to this temperature.", "The force constants were fitted to the forces in 90 randomly displaced supercells, with Born charges found by perturbation theory with r²SCAN.", "The strongest bonds set the cubic forces' share, which says little of a loosely held atom.", "The carriers' medians are weighted by the heat that each mode carries, and that of the free path needn't be the product of the other two. These medians follow whichever modes still carry the heat, so more scattering can raise them.", "The carriers' speed along a direction is only its part that way, and the figures that name no direction are of the mean.", "Branches are counted from the lowest at each wavevector.", "The phonons' mesh has 1,377 wavevectors, and a listed mode's share of the heat is that of all its equivalent wavevectors together. The modes nearest Γ also stand for the longer waves that the mesh misses, so their shares, and those of the lowest frequencies, depend on the mesh.", "Tunnelling between branches is in the conductivity, and is left out of the shares of the heat and of the medians.", "Wavevectors q are in the reciprocal axes of the conventional cell.", "The values leave out spin–orbit coupling."], "caution": "The crystal's structure or ground state is in some doubt; see the notes after the results.", "structure": {"cell": {"a": 7.643, "c": 3.679}, "sites": [["K", "2a", 0, 0, 0], ["Au", "2d", 0, 0.5, 0], ["Se", "4h", 0.155, 0.655, 0.5]], "relaxed_in": "r²SCAN+rVV10", "starting_structure": "a measured one from the Crystallography Open Database"}, "values": {"conductivity_W_per_m_K": 3.1, "conductivity_by_axis_W_per_m_K": {"a": 0.83, "b": 0.83, "c": 7.7}, "isotopically_pure_conductivity_W_per_m_K": 3.1, "conductivity_in_100_nm_grains_W_per_m_K": 2.4, "conductivity_by_axis_within_one_100_nm_grain_W_per_m_K": {"a": 0.64, "b": 0.64, "c": 6.0}, "frequency_below_which_heat_is_carried_in_100_nm_grains_cm-1": {"50%": 58, "90%": 89}, "percent_of_heat_by_the_lowest_three_branches_in_100_nm_grains": 38, "lattice_thermal_diffusivity_mm2_per_s": 2.1, "isochoric_heat_capacity_MJ_per_m3_K": 1.48, "heat_carriers": {"median_free_path_nm": 20, "median_speed_km_per_s": 1.8, "median_lifetime_ps": 10, "percent_of_heat_capacity_that_carries_half_the_heat": 3.4}, "heat_carriers_along_the_best_direction": {"median_speed_km_per_s": 2.0, "median_lifetime_ps": 9.7, "percent_of_heat_capacity_that_carries_half_the_heat": 2.8}, "heat_carriers_along_the_worst_direction": {"median_speed_km_per_s": 0.94, "median_lifetime_ps": 14, "percent_of_heat_capacity_that_carries_half_the_heat": 0.7}, "frequency_below_which_heat_is_carried_cm-1": {"50%": 50, "90%": 82}, "percent_of_heat_by_frequency_cm-1": {"0 to 20": 8, "20 to 40": 23, "40 to 60": 31, "60 to 80": 26, "80 to 100": 6, "100 to 120": 2, "over 120": 3}, "percent_of_heat_by_branch": {"1": 10, "2": 13, "3": 19, "4": 9, "5": 19, "6": 12, "7 to 24": 17}, "modes_that_carry_the_most_heat": [{"branch": 3, "at": "q = (0, 0, 1/17)", "equivalent_wavevectors": 2, "frequency_cm-1": 22, "speed_km_per_s": 4.0, "lifetime_ps": 140, "percent_of_heat": 4.0}, {"branch": 3, "at": "q = (1/9, 0, 1/17)", "equivalent_wavevectors": 8, "frequency_cm-1": 23, "speed_km_per_s": 3.7, "lifetime_ps": 31, "percent_of_heat": 2.5}, {"branch": 5, "at": "q = (1/9, 0, 2/17)", "equivalent_wavevectors": 8, "frequency_cm-1": 43, "speed_km_per_s": 3.6, "lifetime_ps": 24, "percent_of_heat": 1.4}, {"branch": 5, "at": "q = (2/9, 1/9, 3/17)", "equivalent_wavevectors": 16, "frequency_cm-1": 62, "speed_km_per_s": 3.1, "lifetime_ps": 14, "percent_of_heat": 1.1}, {"branch": 2, "at": "q = (2/9, 1/9, 1/17)", "equivalent_wavevectors": 16, "frequency_cm-1": 21, "speed_km_per_s": 1.9, "lifetime_ps": 33, "percent_of_heat": 1.0}, {"branch": 3, "at": "q = (1/9, 0, 0)", "equivalent_wavevectors": 4, "frequency_cm-1": 12, "speed_km_per_s": 2.4, "lifetime_ps": 53, "percent_of_heat": 1.0}, {"branch": 5, "at": "q = (1/9, 0, 3/17)", "equivalent_wavevectors": 8, "frequency_cm-1": 62, "speed_km_per_s": 3.4, "lifetime_ps": 21, "percent_of_heat": 1.0}, {"branch": 3, "at": "q = (1/9, 1/9, 1/17)", "equivalent_wavevectors": 8, "frequency_cm-1": 25, "speed_km_per_s": 3.3, "lifetime_ps": 18, "percent_of_heat": 1.0}], "heat_capacity_weighted_anharmonic_linewidth_percent_of_frequency": 2.6, "cubic_forces_at_classical_thermal_displacements_percent_of_harmonic": 20, "four_phonon_percent_of_heat_carrying_phonons_scattering": 13, "tunnelling_percent_of_conductivity": 2}, "ground_state": {"method": "r²SCAN+rVV10", "program": "dft", "energy_above_hull_meV_per_atom": 0, "magnetic_order": "none"}, "notes_on_the_results": {"notes": ["The conductivity would be 16% higher without four-phonon scattering, and 5% lower in the relaxation-time approximation.", "Our own correction for the longest sound waves, which phono3py's mesh samples poorly, gives 5% of the conductivity.", "The grains' walls are taken to scatter every phonon. The conductivity in grains includes 0.08 W/(m K) of tunnelling, which was calculated again with the walls' scattering added to the modes' widths. The values by axis within one grain include tunnelling.", "By the fitted force constants, the lowest optical mode at Γ is 24 cm⁻¹, moving the atoms mostly along c, with 56% of its kinetic energy on Au and 44% on Se; and the lowest mode of the waves that double the cell, at X, is 22 cm⁻¹, moving the atoms mostly along c, with 55% of its kinetic energy on Au and 42% on Se. Under 40 cm⁻¹ the fit can be off by tens of cm⁻¹, and can hide a weak instability. A mode can be low because its atoms are heavy, so these shares needn't show which atom is held most loosely.", "A separate calculation of its harmonic spectrum, by frozen waves, found no imaginary mode at its own wavevectors.", "The remaining notes are on the crystal's structure and ground state.", "Learned potentials relaxed some other structures of this formula and put them higher, and DFT didn't calculate them, so one may still be lower.", "At its size, the gap in r²SCAN+rVV10 is typically 20 to 40% too narrow, by our tests, and can be under half the real one."]}, "run_times": {"this_property": ["Drawing of randomly displaced supercells: 1 s on 4 vCPUs (AMD EPYC).", "r²SCAN+rVV10 single point, 80 runs: from 9 s (32 atoms, 2×2×2 k-mesh) to 28 s (40 atoms, 18 k-points) on 16 vCPUs (AMD EPYC), summing to 18 min.", "r²SCAN+rVV10 single point, 14 runs (24 atoms): from 19 s (2×2×2 k-mesh) to 27 s (12 k-points) on 4 vCPUs (AMD EPYC), summing to 5.1 min.", "r²SCAN DFPT permittivity and Born charges with their ground state (8 atoms, 108 k-points, further k-points of its own for the field's response): 33 s on 16 vCPUs (AMD EPYC).", "phono3py and FourPhonon, phonon Boltzmann transport with three-phonon scattering and randomly sampled four-phonon processes, after a fit of force constants to given forces (8 atoms, 1,377 three-phonon q-points): 3.5 min on 16 vCPUs (AMD EPYC).", "Together these used 6.2 vCPU-hours."]}}